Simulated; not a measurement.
{"formula": "In2AsP", "space_group": "P-4m2", "property": "point defect", "of": {"defect": "C on As's site"}, "method": {"name": "r²SCAN+rVV10 supercell at one k-point, searched from several starting structures in PBEsol, corrected for its size, and set against HSE06's band edges", "program": "VASP 6.6.1, with our DFT code for the band edges and the permittivity, and pydefect 0.10.1 for the correction", "known_error": "Twenty-four acceptors' levels were 0.26 eV from measured ones on average, and mostly too deep; formation energies were 0.5 eV off for Schottky and Frenkel pairs, nearly all in halides, and a like calculation of neutral oxygen vacancies was 0.8 eV off."}, "notes": ["Charges from +1 to −1 were calculated, in a supercell of 48 atoms whose images lie 11.2 Å apart. There, at one mean-value k-point, away from Γ, VASP relaxed eight defect structures with PBEsol, and then, with r²SCAN+rVV10, the best at each charge that the defect held. A relaxation stops, often at its first step in the second functional, once it is predicted to gain under 4 meV more in the first or 8 meV in the second, and that gain is counted. One that runs out of steps may have up to 50 meV left. The size correction (after Kumagai and Oba) uses a static permittivity of 13.9 to 14.0 by axis.", "Only the nearest neighbours are listed, so longer bonds may be left out."], "caution": "Some of these results are doubtful; see the notes after them.", "values": {"host_band_gap_eV": 0.88, "stable_charges": [0, -1], "transition_levels": [{"charges": "0/-1", "above_valence_band_eV": 0.02, "below_conduction_band_eV": 0.86, "kind": "shallow acceptor"}], "formation_energy_with_fermi_level_at_valence_band_top_eV": {"0": 2.94, "-1": 2.96}, "formation_energy_with_fermi_level_in_mid_gap_eV": 2.52, "growth_for_these_energies": {"favours_the_defect": "most", "chemical_potentials_from_elements_at_0_K_eV": {"C": 0.0, "As": -0.72}, "in_equilibrium_with": ["elemental C", "elemental In", "solid InP from the Materials Project"]}}, "structure": {"cell": {"a": 4.231, "c": 5.98}, "sites": [["In", "2g", 0, 0.5, 0.2578], ["As", "1a", 0, 0, 0], ["P", "1c", 0.5, 0.5, 0.5]], "relaxed_in": "r²SCAN+rVV10", "starting_structure": "a calculated one from the Materials Project"}, "ground_state": {"method": "r²SCAN+rVV10", "program": "our DFT code", "energy_above_hull_meV_per_atom": 5, "magnetic_order": "none"}, "notes_on_the_results": {"notes": ["Aligned by the mean electrostatic potential, HSE06's valence-band top lies 0.18 eV below r²SCAN+rVV10's, and its conduction-band bottom 0.13 eV above r²SCAN+rVV10's, whose gap is 0.57 eV with the supercell's settings. Unless it is said below, a deep level stays put while those edges move, so its depth changes by that edge's shift.", "The level (0/−1) is shallow: no deeper state of its hole was found by a search that began in PBEsol, and a hydrogen-like model with a calculated band mass of 0.32 free-electron masses binds it by roughly 0.023 eV.", "At a charge of −1, it has 4 In at 2.23 Å, where As had 4 In at 2.62 Å.", "These energies put the crystal 5 meV per atom above its competing phases of other formulas, which is within the functional's error, so it is taken as level with them, which narrows the chemical potentials' range or fixes them.", "With the Fermi level at the valence-band top, the formation energy is 3.99 eV at a charge of +1. By these runs that charge is never stable, and in a larger cell the defect may not keep it.", "Another form of this crystal is 3 meV per atom lower, so this one may be unstable to a distortion that this supercell can't hold.", "The remaining notes are on the crystal's structure and ground state.", "At its size, the gap in r²SCAN+rVV10 is typically 20 to 40% too narrow, by our tests, and can be under half the real one."]}, "run_times": {"this_property": ["Our DFT code, r²SCAN single point, 2 runs (4 atoms): 4 s (96 k-points) and 6 s (392 k-points) on 4 vCPUs (AMD EPYC).", "Our DFT code, r²SCAN single point with band energies, 3 runs (4 atoms): from 6 s (216 k-points, bands at 3 k-points) to 10 s (216 k-points, bands at 123 k-points) on 4 vCPUs (AMD EPYC), summing to 22 s.", "Our DFT code, HSE06 single point (4 atoms, 245 k-points): 21 s on 16 vCPUs (AMD EPYC).", "Our DFT code, r²SCAN DFPT Γ-point phonons, permittivity and Born charges with their ground state (4 atoms, 392 k-points, further k-points of its own for the field's response): 32 s on 16 vCPUs (AMD EPYC).", "pydefect, finite-size charge corrections, 7 runs: 2 to 3 s each on 4 vCPUs (AMD EPYC), summing to 15 s.", "Its runs, timed or not, include those on the perfect crystal, and any on an element, but not those behind its hull of competing phases."]}}